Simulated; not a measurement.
{"formula": "ZrTa2Si", "space_group": "Cmcm", "property": "relaxed structure and formation energy", "method": {"name": "r²SCAN", "program": "dft", "known_error": "On alloys and other crystals with few anions or none in our tests, it missed measured formation enthalpies by 0.05 eV per atom and volumes by 1.5% on average. Its competing phases and elements may have used any of our builds. Put on one zero, their energies agreed within 0.13 meV per atom in nine of ten, but about one magnetic run in fifty ended in another state."}, "notes": ["A learned potential took the relaxation's first steps, and DFT finished it. No distortion of lower symmetry was looked for, except any that an order of spins or orbitals brings, so the crystal may be unstable against one.", "The values with spin–orbit coupling rest on a further run, with no atom moved. All the others leave it out.", "The hull is built from a list of measured and predicted phases of these elements, in the same method. Most of those were relaxed by a learned potential and then loosely by DFT, which in a few left the potential's cell as it was.", "In our tests the cohesive energies of 22 transition metals missed by 0.4 eV per atom on average, and a compound carries its elements' errors in proportion.", "The states at the Fermi level are averaged over about 0.1 eV.", "The formation energy is relative to ω-Zr (lower in r²SCAN than its usual form), bcc Ta and diamond Si.", "Our list of phases has no other structure of this formula, so none was compared."], "values": {"formation_energy_eV_per_atom": -0.514, "energy_above_hull_meV_per_atom": 74, "cohesive_energy_eV_per_atom": 7.08, "band_gap_eV": 0.0, "states_at_fermi_level_per_eV_per_atom": 0.55, "unenhanced_sommerfeld_coefficient_mJ_per_K2_per_mol_of_atoms": 1.3, "density_g_per_cm3": 11.01, "volume_Å3_per_atom": 18.14, "magnetic_order": "none", "formation_energy_with_spin_orbit_eV_per_atom": -0.519, "band_gap_with_spin_orbit_eV": 0.0, "states_at_fermi_level_with_spin_orbit_per_eV_per_atom": 0.59, "dimensions_of_bonding": 3, "is_polar": false, "nearest_neighbours_Å": {"Ta–Si": 2.6, "Zr–Si": 2.79}, "neighbours": {"Zr": "3 Si (2 at 2.79 and 1 at 2.88 Å), 10 Ta (4 at 3.10, 4 at 3.14 and 2 at 3.47 Å) and 2 Zr at 3.61 Å", "Ta": "3 Si (2 at 2.60 and 1 at 2.68 Å), 6 Ta at 2.90 to 3.61 Å and 5 Zr (2 at 3.10, 2 at 3.14 and 1 at 3.47 Å)", "Si": "6 Ta (4 at 2.60 and 2 at 2.68 Å) and 3 Zr (2 at 2.79 and 1 at 2.88 Å)"}, "shortest_distances_of_other_pairs_Å": {"Si–Si": 3.61}, "lowest_mixture_of_other_formulas": [{"formula": "ZrTaSi", "space_group": "Pnma", "share_of_atoms": 0.75, "formation_energy_eV_per_atom": -0.781, "structure_is_from": "OQMD"}, {"formula": "Ta", "space_group": "P-42_1m", "share_of_atoms": 0.25, "formation_energy_eV_per_atom": -0.01, "lies_below_the_elements_reference": true, "structure_is_from": "the Materials Project"}], "energy_above_that_mixture_meV_per_atom": 74}, "structure": {"cell": {"a": 3.611, "b": 10.013, "c": 8.03}, "sites": [["Zr", "4c", 0, 0.0501, 0.25], ["Ta", "8f", 0, 0.3566, 0.0483], ["Si", "4c", 0, 0.7627, 0.25]], "relaxed_in": "r²SCAN", "before_relaxation": {"source": "a calculated one from the Alexandria database", "space_group": "Cmcm", "cell": {"a": 3.622, "b": 10.039, "c": 8.056}, "sites": [["Zr", "4c", 0, 0.0501, 0.25], ["Ta", "8f", 0, 0.3572, 0.0475], ["Si", "4c", 0, 0.7634, 0.25]]}}, "notes_on_the_results": {"notes": ["No lower state came from starting with parallel spins."]}, "run_times": {"relaxation_and_ground_state": ["The learned potential PET-MAD, first guess at the structure, which DFT may not use (8 atoms): 14 s on 4 vCPUs (AMD EPYC).", "r²SCAN single point, 5 runs (8 atoms): from 8 s (81 k-points, spin-polarised) to 16 s (600 k-points) on 4 vCPUs (AMD EPYC), summing to 60 s.", "r²SCAN relaxation (8 atoms, 288 k-points, 7 steps): 10 s on 16 vCPUs (AMD EPYC).", "r²SCAN single point with band energies (8 atoms, 288 k-points, bands at 270 k-points): 8 s on 16 vCPUs (AMD EPYC).", "r²SCAN single point with density of states (8 atoms, 144 k-points, 1,152-point k-mesh for the density of states): 13 s on 4 vCPUs (AMD EPYC).", "r²SCAN+SOC single point with density of states (8 atoms, 144 k-points, 1,152-point k-mesh for the density of states): 22 s on 16 vCPUs (AMD EPYC).", "Together these used 16 vCPU-minutes."]}}